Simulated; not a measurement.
{"formula": "RbTl(SO4)2", "space_group": "R32", "property": "band gap under pressure", "method": {"name": "r²SCAN, from cells of slightly less and more volume with the shape and atoms relaxed, at 0 K", "program": "dft", "known_error": "In our tests of r²SCAN on nine mostly stiff crystals without moments, the gap's dE/d ln V was on average 1.0 eV from the measured one and its dE/dP 7 meV per GPa, though a soft crystal's error per GPa can be many times that."}, "notes": ["The slopes leave out spin–orbit coupling, which can change them.", "The remaining notes are on the crystal's structure and ground state.", "A real form can lie above another if it is made at high pressure or temperature. DFT can also misrank two forms, as r²SCAN puts rutile above anatase, and hcp Co above bcc.", "The gap in r²SCAN is typically 20 to 30% too narrow, by our tests."], "caution": "Some of these results are doubtful; see the notes after them.", "structure": {"cell": {"a": 4.903, "c": 25.857}, "sites": [["Rb", "3a", 0, 0, 0], ["Tl", "3b", 0, 0, 0.5], ["S", "6c", 0, 0, 0.2415], ["O", "6c", 0, 0, 0.2976], ["O", "18f", 0.0052, 0.7159, 0.2219]], "relaxed_in": "r²SCAN", "starting_structure": "a calculated one from the Materials Project"}, "values": {"gap_slope_with_pressure_meV_per_GPa": 30.9, "gap_slope_with_log_volume_eV": -0.73, "least_direct_gap_slope_with_log_volume_eV": -0.76, "hydrostatic_bulk_modulus_GPa": 23.7}, "ground_state": {"method": "r²SCAN", "program": "dft", "energy_above_hull_meV_per_atom": 13, "band_gap_eV": 2.72, "band_gap_with_spin_orbit_eV": 2.72, "magnetic_order": "none"}, "notes_on_the_results": {"notes": ["With 2% less and more volume (steps of 0.02 in ln V), and the shape and atoms relaxed, the pressure changes by +0.50 and −0.45 GPa, which is a bulk modulus of 23.7 GPa. Each 1% of volume changes a by 0.14% and c by 0.72%.", "The r²SCAN gap changes by +15 meV when squeezed and by −14 meV when stretched, so dE/d ln V is −0.73 eV and dE/dP is 30.9 meV per GPa.", "The least direct gap changes by +16 meV when squeezed and by −15 meV when stretched, so its dE/d ln V is −0.76 eV and its dE/dP is 32.1 meV per GPa.", "A small strain leads to a lower energy, so the structure may be unstable, and these results are for it with its symmetry kept.", "A slope of under 1 eV in the volume is within the method's error, so even its sign is unsure.", "The remaining notes are on the crystal's structure and ground state.", "The crystal lies 13 meV per atom above another structure of this formula, one from OQMD in space group C2."]}, "run_times": {"this_property": ["r²SCAN relaxation in a fixed cell, 5 runs (12 atoms, 256 k-points): from 8 s (2 steps) to 17 s (5 steps) on 16 vCPUs (AMD EPYC), summing to 64 s.", "r²SCAN single point with band energies, 3 runs (12 atoms, 50 k-points, bands at 29 k-points): 9 to 11 s each on 4 vCPUs (AMD EPYC), summing to 30 s.", "Together these used 19 vCPU-minutes."]}}